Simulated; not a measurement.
{"formula": "SrSnSi", "space_group": "C2/m", "property": "relaxed structure and formation energy", "method": {"name": "r²SCAN", "program": "dft", "known_error": "On alloys and other crystals with few anions or none in our tests, it missed measured formation enthalpies by 0.05 eV per atom and volumes by 1.5% on average. Its competing phases and elements may have used any of our builds. Put on one zero, their energies agreed within 0.13 meV per atom in nine of ten, but about one magnetic run in fifty ended in another state."}, "notes": ["A learned potential took the relaxation's first steps, and DFT finished it. No distortion of lower symmetry was looked for, except any that an order of spins or orbitals brings, so the crystal may be unstable against one.", "The values with spin–orbit coupling rest on a further run, with no atom moved. All the others leave it out.", "The hull is built from a list of measured and predicted phases of these elements, in the same method. Most of those were relaxed by a learned potential and then loosely by DFT, which in a few left the potential's cell as it was.", "The states at the Fermi level are averaged over about 0.1 eV.", "The formation energy is relative to fcc Sr (ferromagnetic in r²SCAN, unlike the real metal; the moments lower that metal by about 8 meV per Sr atom), grey Sn and diamond Si.", "Our list of phases has no other structure of this formula, so none was compared.", "r²SCAN puts grey tin, the reference for Sn, about 0.1 eV per atom too far below white tin, the metal (against the real difference in Mehl et al., arXiv:2010.07168). So a metal's formation energy can be about 0.1 eV too high for each Sn atom, as our fit to measured intermetallics also finds, with a wide scatter. That changes its energy above the hull only where elemental Sn is a competing phase."], "values": {"formation_energy_eV_per_atom": -0.462, "energy_above_hull_meV_per_atom": 68, "cohesive_energy_eV_per_atom": 3.7, "band_gap_eV": 0.0, "states_at_fermi_level_per_eV_per_atom": 0.11, "unenhanced_sommerfeld_coefficient_mJ_per_K2_per_mol_of_atoms": 0.26, "density_g_per_cm3": 4.57, "volume_Å3_per_atom": 28.4, "magnetic_order": "none", "formation_energy_with_spin_orbit_eV_per_atom": -0.462, "band_gap_with_spin_orbit_eV": 0.0, "states_at_fermi_level_with_spin_orbit_per_eV_per_atom": 0.11, "dimensions_of_bonding": 3, "is_polar": false, "nearest_neighbours_Å": {"Si–Si": 2.41, "Sn–Si": 2.7, "Sr–Si": 3.19}, "neighbours": {"Sr": "3 Si (1 at 3.19 and 2 at 3.22 Å) and 3 Sn (1 at 3.37 and 2 at 3.38 Å) [3 more Sn at 3.89 to 3.93 Å]", "Sn": "2 Si at 2.70 Å, 1 Sn at 2.95 Å and 3 Sr (1 at 3.37 and 2 at 3.38 Å) [3 more Sr at 3.89 to 3.93 Å]", "Si": "1 Si at 2.41 Å, 2 Sn at 2.70 Å and 3 Sr (1 at 3.19 and 2 at 3.22 Å)"}, "lowest_mixture_of_other_formulas": [{"formula": "SrSn", "space_group": "Cmcm", "share_of_atoms": 0.667, "formation_energy_eV_per_atom": -0.795, "structure_is_from": "the Materials Project"}, {"formula": "Si", "share_of_atoms": 0.333}], "energy_above_that_mixture_meV_per_atom": 68}, "structure": {"cell": {"a": 13.004, "b": 4.286, "c": 7.397, "beta": 124.26}, "sites": [["Sr", "4i", 0.2374, 0, 0.2525], ["Sn", "4i", 0.4592, 0, 0.1499], ["Si", "4i", 0.0567, 0, 0.4159]], "relaxed_in": "r²SCAN", "before_relaxation": {"source": "a calculated one from the Alexandria database", "space_group": "C2/m", "cell": {"a": 13.046, "b": 4.319, "c": 7.394, "beta": 124.31}, "sites": [["Sr", "4i", 0.2345, 0, 0.2496], ["Sn", "4i", 0.4605, 0, 0.1544], ["Si", "4i", 0.0597, 0, 0.4219]]}}, "notes_on_the_results": {"notes": ["No moments survive from a start with parallel spins.", "It has no gap, as the valence and conduction bands overlap, by at least 0.48 eV.", "With spin–orbit coupling it has no gap, as the valence and conduction bands overlap by at least 0.48 eV. Without it there is none, as they overlap by at least 0.48 eV. The two overlaps come from different k-points, so a change in them needn't all be the coupling's."]}, "run_times": {"relaxation_and_ground_state": ["The learned potential PET-MAD, first guess at the structure, which DFT may not use (6 atoms): 15 s on 4 vCPUs (AMD EPYC).", "r²SCAN single point, 4 runs (6 atoms): from 13 s (192 k-points, light settings) to 34 s (540 k-points) on 4 vCPUs (Intel Xeon), summing to 85 s.", "r²SCAN relaxation (6 atoms, 240 k-points, 6 steps): 8 s on 16 vCPUs (AMD EPYC).", "r²SCAN single point with band energies, 2 runs (6 atoms, 288 k-points): 9 s (bands at 362 k-points) and 12 s (bands at 1,216 k-points) on 16 vCPUs (AMD EPYC).", "r²SCAN single point with band energies, 2 runs (6 atoms, 288 k-points): 20 s (bands at 15 k-points) and 21 s (bands at 22 k-points) on 4 vCPUs (Intel Xeon).", "r²SCAN single point with density of states (6 atoms, 135 k-points, 1,080-point k-mesh for the density of states): 10 s on 16 vCPUs (Intel Xeon).", "r²SCAN+SOC single point with density of states (6 atoms, 135 k-points, 1,080-point k-mesh for the density of states): 15 s on 16 vCPUs (AMD EPYC).", "r²SCAN+SOC single point with band energies (6 atoms, 135 k-points, bands at 13 k-points): 5 s on 16 vCPUs (AMD EPYC).", "Together these used 25 vCPU-minutes."]}}